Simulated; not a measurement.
{"material": "amorphous C₅₈H₂₈Si₁₄ at 1.901 g/cm³", "family": "covalent amorphous films", "design": {"base": "C", "second": "H", "second_percent": 28, "third": "Si", "third_percent": 14, "fourth": null, "fourth_percent": 0, "packing": 74}, "nominal_atomic_percent": {"C": 58.0, "H": 28.0, "Si": 14.0}, "method": "Learned potentials (NEPs) cooled 6 melts of about 122 atoms (starting temperature 3900 to 4000 K) at 8.5 to 35 K/ps, at the design's density. Of several coolings of each, the amorphous one of lowest energy was annealed by the learned potential PET-MAD. The amorphous ones were 6 from NEP89. r²SCAN+rVV10 then relaxed each glass's atoms at 0 K. Springs hindered gas molecules from forming while it was hot, and where there is Si they also hinder any O from bonding to C or H. The density is an input. So fast a quench leaves far more dangling bonds than a real film has, and the composition may really crystallise or unmix. VASP then calculated the cells in r²SCAN+rVV10 at one k-point, without spin. A cell counts as relaxed if no force is over 0.15 eV/Å. A learned potential proposes how the ions follow a strain or a field, and directions in which it slides are pinned. That can leave one cell's modulus a fifth too high. The moduli are Voigt's averages, an upper bound. Neighbours are counted within 0.4 Å of the sum of their covalent radii but not across four-membered rings, and their means are over the atoms other than hydrogen. The mean bond length averages each kind of bond's median, and leaves out bonds to hydrogen. The formation energy is from the elements' crystals and molecules, whose runs had their own cutoff and k-meshes, with no correction. The electrons' responses are plain r²SCAN's. The spectrum is of independent electrons on a finer mesh, with the empty bands raised by HSE06's shift. The index is at 633 nm, from ε∞ in a finite field, with that spectrum's dispersion. A defect's absorption can pull a cell's index below √ε∞.", "check_against_measurements": {"summary": "Against measurements on deposited films, at their measured densities, this method's mean error, and its root-mean-square error in a change, were: Young's modulus 15% high and 31% (9 cases, and 4 with no value); index 31% high and 76% (10 cases, and 7 with no value); dielectric constant κ 4% low and 23% (13 cases, and 1 with no value). Over amorphous materials of all sorts, they were 1% high and 2% for 50 bond lengths, and 1% high and 13% for 53 coordination numbers. The index did no better than predicting no change. No formation energy or thermal conductivity was compared.", "properties": {"Young's modulus": {"bar": "missed, with an error in a change of 31%, against a bar of 22% and 143% for predicting no change", "least_change_taken_as_resolved": "37%"}, "dielectric constant κ": {"bar": "missed, with an error in a change of 23%, against a bar of 15% and 40% for predicting no change", "least_change_taken_as_resolved": "27%"}, "mean bond length": {"bar": "missed, with an error in a change of 2.7% among films, against a bar of 2% and 22% for predicting no change", "least_change_taken_as_resolved": "4%"}, "mean coordination number": {"bar": "missed, with an error in a change of 13% (15% among films), against a bar of 10% and 69% for predicting no change", "least_change_taken_as_resolved": "17%"}}, "failed": {"refractive index": "an error in a change of 76%, against a bar of 3.5% and 18% for predicting no change"}}, "caution": "Some of these results are doubtful; see the notes after them.", "density_g_per_cm3": {"mean": 1.901, "standard_error": 0.0, "cells": 6}, "youngs_modulus_gpa": {"mean": 124.791, "standard_error": 5.224, "cells": 6}, "mean_coordination": {"mean": 3.417, "standard_error": 0.017, "cells": 6}, "mean_bond_length_angstrom": {"mean": 1.669, "standard_error": 0.003, "cells": 6}, "formation_energy_ev_per_atom": {"mean": 0.25, "standard_error": 0.016, "cells": 6}, "pressure_gpa": {"mean": -0.414, "standard_error": 0.529, "cells": 6}, "reuss_lower_bound_on_youngs_modulus_gpa": 97.376, "neighbours": {"C": {"C": {"number": 2.279, "median_distance_angstrom": 1.442}, "H": {"number": 0.447, "median_distance_angstrom": 1.093}, "Si": {"number": 0.558, "median_distance_angstrom": 1.902}}, "H": {"C": {"number": 0.926, "median_distance_angstrom": 1.093}, "Si": {"number": 0.074, "median_distance_angstrom": 1.49}}, "Si": {"C": {"number": 2.314, "median_distance_angstrom": 1.902}, "H": {"number": 0.147, "median_distance_angstrom": 1.49}, "Si": {"number": 1.51, "median_distance_angstrom": 2.377}}}, "notes_on_the_results": {"remarks": ["Cell 1 gave no response to a field. Its gap in r²SCAN is under 0.25 eV, which is too narrow for a finite field.", "Cell 2 gave no response to a field. Its ε∞ was very uneven or far too large, as a level in the gap can make it, and is left out.", "Cell 3 gave no response to a field. Its gap in r²SCAN is under 0.25 eV, which is too narrow for a finite field.", "Cell 4 gave no response to a field. Its gap in r²SCAN is under 0.25 eV, which is too narrow for a finite field.", "The cells together hold free molecules, which a real film might lose: 1 CH4.", "HSE06's highest filled and lowest empty levels at Γ, which may be a defect's, lie 0.68, 0.38, 0.37, 0.44 eV apart in the cells. It puts the six levels on each side of the gap 0.48 eV further apart, on average, than r²SCAN does."]}, "run_times": ["melt and quenches on learned NEPs in LAMMPS, and an anneal on PET-MAD-S 1.6, 6 runs (121 to 122 atoms): 3,787 to 4,012 s each on 4 vCPUs (Intel Xeon).", "r²SCAN+rVV10 relaxation in VASP, 6 runs (121 to 122 atoms): 364 to 832 s each on 16 vCPUs (AMD EPYC, Intel Xeon).", "r²SCAN response to a field in VASP, with no result, 3 runs: 60 to 100 s each on 16 vCPUs (AMD EPYC).", "r²SCAN+rVV10 elastic constants in VASP, 6 runs (121 to 122 atoms): 551 to 1,011 s each on 16 vCPUs (AMD EPYC, Intel Xeon).", "HSE06 levels in VASP, 4 runs (121 to 122 atoms): 61 to 120 s each on 16 vCPUs (AMD EPYC, Intel Xeon).", "r²SCAN optical spectrum in VASP, 4 runs (121 to 122 atoms): 255 to 801 s each on 16 vCPUs (AMD EPYC, Intel Xeon).", "r²SCAN response to a field in VASP (121 atoms): 2,108 s on 16 vCPUs (AMD EPYC).", "a step, with no result: 7,237 s on 16 vCPUs (AMD EPYC).", "r²SCAN+rVV10 force constants in VASP (121 atoms): 781 s on 16 vCPUs (AMD EPYC)."]}